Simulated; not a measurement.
{"formula": "Rb3Y2NpTe6", "space_group": "C2/m", "property": "Mössbauer parameters", "of": {"nucleus": "237Np"}, "method": {"name": "r²SCAN+rVV10", "program": "dft", "known_error": "In our tests its isomer shifts missed 6 measured ones by 6 mm/s on average, of a range of 92."}, "notes": ["The parameters are for atoms at rest. They are calculated with harder PAW data than usual. Velocities are for the γ ray of 59.54 keV. The coupling is eQVzz, for the ground level's tabulated quadrupole moment Q of +3886 mb (Stone, IAEA, INDC(NDS)-0833, 2021).", "The isomer shift is against NpAl₂, from the density at the nucleus by a straight line that is fitted to the measured shifts of 6 sites. So few sites, of which only one is in a metal, make the known error itself unsure. The one of Np(VI) was missed by 16 mm/s when it was left out of the fit. We haven't compared this nucleus's calculated couplings with measured ones.", "Spin–orbit coupling is left out, which can move the gradients at and beside Np and Te. In our tests it moved some heavy elements' by next to nothing, and Bi's in Bi₂Se₃ by over half.", "The gradients are those of the magnetic state, whose order, uneven filling of the orbitals or slight distortion can give a site a gradient or an asymmetry that the structure's symmetry forbids.", "The remaining notes are on the crystal's structure and ground state.", "A partly filled 5f shell has several states in r²SCAN, and a calculation can end in one that is up to 0.1 eV per atom above the lowest, with another gap and another ranking of the magnetic orders.", "The ground state's moments on neptunium are the spins alone, without the orbital moments that spin–orbit coupling brings. The real moments on neptunium, and their order, may be quite different, or they may vanish.", "With moments on an open 5f shell, the gap in r²SCAN+rVV10 was typically one to two thirds of HSE06's in our tests, both without spin–orbit coupling, which may narrow them.", "With spin–orbit coupling a gap in r²SCAN+rVV10 is usually too narrow, so it needn't be nearer the real one than the gap without.", "r²SCAN+rVV10 can choose the wrong magnetic order, or give one to a crystal that really has none."], "caution": "The crystal's structure or ground state is in some doubt; see the notes after the results.", "structure": {"cell": {"a": 7.859, "b": 13.571, "c": 8.826, "beta": 107.15}, "sites": [["Rb", "2a", 0, 0, 0], ["Rb", "4g", 0, 0.3352, 0], ["Y", "4h", 0, 0.1667, 0.5], ["Np", "2d", 0, 0.5, 0.5], ["Te", "4i", 0.2277, 0, 0.7028], ["Te", "8j", 0.2383, 0.3305, 0.7039]], "relaxed_in": "r²SCAN+rVV10", "starting_structure": "a calculated one from the Alexandria database"}, "values": {"sites": {"Np": {"isomer_shift_mm_per_s": 25, "quadrupole_coupling_mm_per_s": null}}}, "ground_state": {"method": "r²SCAN+rVV10", "program": "dft", "energy_above_hull_meV_per_atom": 2, "magnetic_order": "ferromagnetic", "kind_of_order_is_decided_in_this_method": false}, "notes_on_the_results": {"notes": ["At Np the calculation gives a quadrupole coupling eQVzz of +8.16 mm/s, from Vzz = +4.17 at 47° to its shortest bond (to Te) and η = 0.89, with Vzz in 10²¹ V/m².", "No quadrupole coupling is given as a value, since the f shell may be partly filled, and this calculation can't be relied on for which of its orbitals are filled.", "No hyperfine field is given, since at Np it usually comes mostly from the 5f electrons' orbital moment, which needs spin–orbit coupling.", "The remaining notes are on the crystal's structure and ground state.", "The magnetic order is undecided, since the lowest states are too close to rank with confidence.", "The gap depends on the order: in r²SCAN+rVV10 and on the same k-points, another state, with opposed spins and no net moment, has a gap that is 0.10 eV wider.", "The magnetic order is in doubt, since the runs that ranked the orders may have filled the orbitals differently."]}, "run_times": {"this_property": ["r²SCAN+rVV10 single point with electric field gradients (12 atoms, 100 k-points, spin-polarised, 800 eV cutoff): 10 min on 16 vCPUs (Intel Xeon)."]}}